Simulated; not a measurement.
{"formula": "ScTaIr2", "space_group": "Pm", "property": "relaxed structure and formation energy", "method": {"name": "r²SCAN", "program": "dft", "known_error": "On alloys and other crystals with few anions or none in our tests, it missed measured formation enthalpies by 0.05 eV per atom and volumes by 1.5% on average. Its competing phases and elements may have used any of our builds. Put on one zero, their energies agreed within 0.13 meV per atom in nine of ten, but about one magnetic run in fifty ended in another state."}, "notes": ["A learned potential took the relaxation's first steps, and DFT finished it. No distortion of lower symmetry was looked for, except any that an order of spins or orbitals brings, so the crystal may be unstable against one.", "The values with spin–orbit coupling rest on a further run, with no atom moved. All the others leave it out.", "The hull is built from a list of measured and predicted phases of these elements, in the same method. Most of those were relaxed by a learned potential and then loosely by DFT, which in a few left the potential's cell as it was.", "In our tests the cohesive energies of 22 transition metals missed by 0.4 eV per atom on average, and a compound carries its elements' errors in proportion.", "The states at the Fermi level are averaged over about 0.1 eV.", "A label such as Ir1 counts that element's sites, in the structure's order.", "The formation energy is relative to hcp Sc (ferromagnetic in r²SCAN, unlike the real metal; the moments lower that metal by about 40 meV per Sc atom), bcc Ta and fcc Ir.", "Our list of phases has no other structure of this formula, so none was compared."], "values": {"formation_energy_eV_per_atom": -0.802, "energy_above_hull_meV_per_atom": 85, "cohesive_energy_eV_per_atom": 7.36, "band_gap_eV": 0.0, "states_at_fermi_level_per_eV_per_atom": 0.49, "unenhanced_sommerfeld_coefficient_mJ_per_K2_per_mol_of_atoms": 1.15, "density_g_per_cm3": 15.41, "volume_Å3_per_atom": 16.45, "magnetic_order": "none", "formation_energy_with_spin_orbit_eV_per_atom": -0.799, "band_gap_with_spin_orbit_eV": 0.0, "states_at_fermi_level_with_spin_orbit_per_eV_per_atom": 0.49, "dimensions_of_bonding": 3, "is_polar": true, "nearest_neighbours_Å": {"Ta–Ir": 2.65, "Sc–Ir": 2.72}, "neighbours": {"Sc": "8 Ir (7 at 2.72 to 2.77 and 1 at 3.20 Å), 2 Sc at 2.97 Å and 2 Ta at 3.16 Å", "Ta": "8 Ir (7 at 2.65 to 2.85 and 1 at 3.19 Å), 2 Ta at 2.97 Å and 2 Sc at 3.16 Å", "Ir1": "4 Sc (3 at 2.72 to 2.76 and 1 at 3.20 Å), 4 Ta (2 at 2.74 and 2 at 2.77 Å) and 4 Ir (2 at 2.97 and 2 at 3.01 Å) [distorted anticuboctahedron]", "Ir2": "4 Ta (3 at 2.65 to 2.85 and 1 at 3.19 Å), 4 Sc (2 at 2.73 and 2 at 2.77 Å) and 4 Ir (2 at 2.97 and 2 at 3.01 Å) [distorted anticuboctahedron]"}, "lowest_mixture_of_other_formulas": [{"formula": "ScIr", "space_group": "Pm-3m", "share_of_atoms": 0.5, "formation_energy_eV_per_atom": -1.122, "structure_is_from": "the Materials Project"}, {"formula": "TaIr", "space_group": "Cmcm", "share_of_atoms": 0.5, "formation_energy_eV_per_atom": -0.652, "structure_is_by_analogy": true}], "energy_above_that_mixture_meV_per_atom": 85}, "structure": {"cell": {"a": 2.971, "b": 4.578, "c": 4.856, "beta": 95.19}, "sites": [["Sc", "1a", 0, 0, 0], ["Ta", "1b", 0.103, 0.5, 0.5605], ["Ir", "1a", 0.5811, 0, 0.4763], ["Ir", "1b", 0.4983, 0.5, 0.0709]], "relaxed_in": "r²SCAN", "before_relaxation": {"source": "a calculated one from the Alexandria database", "space_group": "Pm", "cell": {"a": 2.983, "b": 4.622, "c": 4.856, "beta": 94.09}, "sites": [["Sc", "1a", 0, 0, 0], ["Ta", "1b", 0.0822, 0.5, 0.5583], ["Ir", "1a", 0.5682, 0, 0.4779], ["Ir", "1b", 0.4927, 0.5, 0.0658]]}}, "notes_on_the_results": {"notes": ["The TaIr in the mixture lies 11 meV per atom below a measured form, which is in space group Pmma (COD 1523600).", "No lower state came from starting with parallel or opposed spins."]}, "run_times": {"relaxation_and_ground_state": ["The learned potential PET-MAD, first guess at the structure, which DFT may not use (4 atoms): 10 s on 4 vCPUs (AMD EPYC).", "r²SCAN single point, 13 runs: from 15 s (4 atoms, 480 k-points, light settings) to 64 s (8 atoms, 252 k-points, spin-polarised, light settings) on 4 vCPUs (Intel Xeon), summing to 7.3 min.", "r²SCAN relaxation, 2 runs (4 atoms, 7 steps): 19 s (600 k-points) and 91 s (3,168 k-points) on 16 vCPUs (Intel Xeon).", "r²SCAN single point with band energies (4 atoms, 686 k-points, bands at 882 k-points): 14 s on 16 vCPUs (Intel Xeon).", "r²SCAN single point with density of states (4 atoms, 2,200 k-points): 12 s on 16 vCPUs (AMD EPYC).", "r²SCAN+SOC single point with density of states (4 atoms, 2,200 k-points): 94 s on 16 vCPUs (Intel Xeon).", "Together these used 91 vCPU-minutes."]}}